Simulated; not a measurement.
{"formula": "TiFeB3", "space_group": "Cmcm", "property": "magnetic moments under pressure", "method": {"name": "r²SCAN, from cells of slightly less and more volume with the shape and atoms relaxed, at 0 K", "program": "dft", "known_error": "In our tests of r²SCAN on three strongly magnetic metals, the net moment's fall with pressure was within 12% of the measured one in two of them, but three times too small in YFe₂, and in 29 crystals whose d ln m/d ln V was 1 or more, another meta-GGA found no magnetic order in half, and typically differed by a factor of two in the rest."}, "notes": ["The remaining notes are on the crystal's structure and ground state.", "r²SCAN puts the magnetic metals Cr, Fe and Co too low in energy beside many of their compounds, so one that has been made can seem unstable, most of all where that element is among its competing phases.", "r²SCAN can give a metal moments that are too large, or that the real one lacks, and can choose the wrong order."], "caution": "The crystal's structure or ground state is in some doubt; see the notes after the results.", "values": {"log_moment_slope_with_log_volume": 2.15, "hydrostatic_bulk_modulus_GPa": 236}, "structure": {"cell": {"a": 3.132, "b": 17.866, "c": 2.992}, "sites": [["Ti", "4c", 0, 0.0742, 0.25], ["Fe", "4c", 0, 0.7941, 0.25], ["B", "4c", 0, 0.3769, 0.25], ["B", "4c", 0, 0.4753, 0.25], ["B", "4c", 0, 0.6754, 0.25]], "relaxed_in": "r²SCAN", "starting_structure": "a calculated one from the Alexandria database"}, "ground_state": {"method": "r²SCAN", "program": "dft", "energy_above_hull_meV_per_atom": 44, "magnetic_order": "antiferromagnetic"}, "notes_on_the_results": {"notes": ["With 2% less and more volume (steps of 0.02 in ln V), and the shape and atoms relaxed, in the same magnetic order, the pressure changes by +4.94 and −4.48 GPa, which is a bulk modulus of 236 GPa. Each 1% of volume changes a by 0.41%, b by 0.32% and c by 0.27%.", "The integral of the spin density's size, which is 0.49 μB per atom, changes by −4.25% when squeezed and by +4.37% when stretched, so d ln m/d ln V is 2.15.", "The remaining notes are on the crystal's structure and ground state.", "A non-collinear magnetic order, of which none was calculated, is likely to be lower.", "In its magnetic order, a distortion shifts atoms by up to 0.06 Å, which is averaged out in the structure that is given."]}, "run_times": {"this_property": ["r²SCAN relaxation in a fixed cell, 7 runs (40 atoms, 280 k-points, spin-polarised): from 77 s (2 steps) to 2.8 min (5 steps) on 16 vCPUs (AMD EPYC), summing to 16 min."]}}